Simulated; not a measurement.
{"formula": "Mn2Ru", "space_group": "Cmcm", "property": "electric field gradients and quadrupole couplings", "method": {"name": "r²SCAN", "program": "dft", "known_error": "In our tests on 74 crystals, none a known magnet or with a U, 83 quadrupole couplings lay typically 10% from the measured ones, but small ones can be far off, and in four salts with nearly degenerate d orbitals Fe's Mössbauer splittings were mostly 1.6 to 3 times too large."}, "notes": ["The gradients are for atoms at rest. Vzz is the tensor's principal value of largest size. A coupling is the size of eQVzz/h, for the isotope's tabulated quadrupole moment Q (Stone, IAEA, INDC(NDS)-0833, 2021). A site's number counts its element's sites in the structure's order.", "The gradients are those of the magnetic state, whose order, uneven filling of the orbitals or slight distortion can give a site a gradient or an asymmetry that the structure's symmetry forbids. Where it makes a site's atoms differ, the largest is given. An NQR line leaves out the hyperfine field of that order, which would split it.", "The remaining notes are on the crystal's structure and ground state.", "r²SCAN can give a metal moments that are too large, or that the real one lacks, and can choose the wrong order.", "r²SCAN's large moments on Mn made several metals' volumes over 5% too large in our tests."], "caution": "Some of these results are doubtful; see the notes after them.", "structure": {"cell": {"a": 3.272, "b": 12.032, "c": 4.19}, "sites": [["Mn", "4c", 0, 0.0791, 0.25], ["Mn", "4c", 0, 0.7466, 0.25], ["Ru", "4c", 0, 0.409, 0.25]], "relaxed_in": "r²SCAN", "starting_structure": "a calculated one from the Alexandria database"}, "values": {"sites": {"Mn1": {"Vzz_1e21_V_per_m2": -1.4, "asymmetry": 0.44, "Vzz_axis": "along c", "isotope": "55Mn", "quadrupole_coupling_size_MHz": 11.2, "highest_NQR_line_MHz": 3.24}, "Mn2": {"Vzz_1e21_V_per_m2": 1.65, "asymmetry": 1.0, "isotope": "55Mn", "quadrupole_coupling_size_MHz": 13.2, "highest_NQR_line_MHz": 3.5}, "Ru": {"Vzz_1e21_V_per_m2": 1.14, "asymmetry": 0.28, "isotope": "101Ru", "quadrupole_coupling_size_MHz": 12.7, "highest_NQR_line_MHz": 3.76}}}, "ground_state": {"method": "r²SCAN", "program": "dft", "energy_above_hull_meV_per_atom": 15, "magnetic_order": "ferrimagnetic"}, "notes_on_the_results": {"notes": ["By Löwdin's projections, Mn1's d orbitals hold 5.56 electrons, and dxy + dx²−y² − (dxz + dyz)/2 − dz² is +0.03, with z along the axis of Vzz; Mn2's d orbitals hold 5.62 electrons, and dxy + dx²−y² − (dxz + dyz)/2 − dz² is +0.06, with z along the axis of Vzz. These counts move charge from anions to cations, so they compare only between sites with like neighbours, and to about 0.03 electron. A positive imbalance makes Vzz more positive, but uneven p orbitals, which aren't counted, often outweigh it.", "At Ru, a coarser mesh of k-points may change the gradient by up to a quarter, or by 0.04 × 10²¹ V/m² where it is small.", "Where the asymmetry is near 1, Vzz's sign and axis say little.", "The remaining notes are on the crystal's structure and ground state.", "The crystal's relaxation moved far from the starting structure.", "Its opposed Mn moments are equal, as in an antiferromagnet, and it counts as ferrimagnetic only because no symmetry relates their sites."]}, "run_times": {"this_property": ["r²SCAN single point with electric field gradients, 2 runs (6 atoms, spin-polarised): 39 s (2,304 k-points) and 1.9 min (4,860 k-points) on 16 vCPUs (Intel Xeon).", "r²SCAN single point (6 atoms, 1,050 k-points, spin-polarised): 2.0 min on 4 vCPUs (Intel Xeon).", "Together these used 49 vCPU-minutes."]}}